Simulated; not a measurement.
{"material": "amorphous Si₅₂Al₄₈ oxynitride with 20% N", "family": "silicate glasses and oxynitrides", "design": {"base": "Si", "second": "Al", "second_percent": 48, "third": null, "third_percent": 0, "fourth": null, "fourth_percent": 0, "nitrogen": 20}, "nominal_atomic_percent": {"Al": 18.46, "N": 12.31, "O": 49.23, "Si": 20.0}, "method": "One cell of this glass, which learned potentials quenched from the melt and DFT then relaxed. One cell's values scatter about the glass's. Springs kept the hot anions from pairing. So fast a quench leaves more disorder than a real glass has, and the composition may really crystallise or unmix. VASP then calculated the cells in r²SCAN+rVV10 at one k-point, without spin. A cell counts as relaxed if no force is over 0.15 eV/Å. A learned potential proposes how the ions follow a strain or a field, and directions in which it slides are pinned. That can leave one cell's modulus a fifth too high. The moduli are Voigt's averages, an upper bound. Neighbours are counted within 1.32 times the cation's usual distance to its three nearest anions, and their means are over the cations. The mean bond length averages each kind of bond's median. The formation energy is from the elements' crystals and molecules, whose runs had their own cutoff and k-meshes, with no correction. The electrons' responses are plain r²SCAN's. The spectrum is of independent electrons on a finer mesh, with the empty bands raised by HSE06's shift. Tauc's line is fitted where α is 30,000 to 200,000 per cm, and no gap is given where it ends well below the cells' lowest transitions. The index is at 633 nm, from ε∞ in a finite field, with that spectrum's dispersion.", "check_against_measurements": {"summary": "Against measurements on dense films and bulk glasses of oxides and oxynitrides, this method's mean error, and its root-mean-square error in a change, were: density 1% low and 5% (45 cases); Young's modulus 18% low and 21% (29 cases); index 1% high and 3% (34 cases); dielectric constant κ 3% low and 37% (76 cases); Tauc gap 13% low and 23% (31 cases, and 1 with no value). Over amorphous materials of all sorts, they were 1% high and 2% for 50 bond lengths, and 1% high and 13% for 53 coordination numbers. No formation energy or thermal conductivity was compared.", "properties": {"density": {"bar": "met", "least_change_taken_as_resolved": "12%"}, "Young's modulus": {"bar": "missed, with an error in a change of 21% (23% among films), against a bar of 11% and 64% for predicting no change", "least_change_taken_as_resolved": "26%"}, "refractive index": {"bar": "missed, with an error in a change of 4.1% among films, against a bar of 3.5% and 19% for predicting no change", "least_change_taken_as_resolved": "7%"}, "dielectric constant κ": {"bar": "missed, with an error in a change of 37% (45% among films), against a bar of 15% and 90% for predicting no change", "least_change_taken_as_resolved": "57%"}, "Tauc gap": {"bar": "missed, with an error in a change of 23%, against a bar of 9% and 39% for predicting no change", "least_change_taken_as_resolved": "26%"}, "mean bond length": {"bar": "missed, with an error in a change of 2.7% among films, against a bar of 2% and 22% for predicting no change", "least_change_taken_as_resolved": "4%"}, "mean coordination number": {"bar": "missed, with an error in a change of 13% (15% among films), against a bar of 10% and 69% for predicting no change", "least_change_taken_as_resolved": "17%"}}}, "atoms_in_the_cell": {"Al": 18, "N": 12, "O": 47, "Si": 19}, "density_g_per_cm3": 2.775, "youngs_modulus_gpa": 136.504, "mean_coordination": 4.216, "mean_bond_length_angstrom": 1.744, "formation_energy_ev_per_atom": -2.629, "static_dielectric_constant": 6.38, "refractive_index": 1.669, "tauc_gap_ev": 5.596, "bulk_modulus_gpa": 95.895, "shear_modulus_gpa": 54.05, "electronic_dielectric_constant": 2.739, "hse06_gap_between_levels_at_gamma_ev": 4.715, "failures": [], "structure_from_the_learned_potential": {"cubic_cell_side_angstrom": 10.535, "positions_angstrom": {"Al": [[1.895, 0.118, 10.487], [6.866, 1.156, 3.656], [5.506, 9.235, 5.21], [6.693, 4.638, 6.744], [8.402, 8.195, 0.66], [1.787, 5.897, 0.742], [9.18, 9.767, 8.331], [4.409, 4.574, 2.068], [0.955, 4.939, 4.027], [5.991, 3.694, 9.903], [6.166, 6.425, 4.361], [9.805, 5.993, 2.272], [4.965, 7.386, 7.363], [4.171, 1.696, 2.162], [0.445, 8.278, 0.048], [2.825, 9.842, 3.864], [4.122, 3.889, 7.502], [3.816, 0.711, 6.562]], "N": [[6.795, 9.926, 4.137], [3.656, 2.703, 8.932], [5.818, 4.546, 0.972], [0.0, 9.624, 7.125], [2.334, 5.865, 5.017], [2.072, 4.562, 10.053], [8.448, 0.983, 0.589], [4.904, 7.4, 5.4], [3.772, 0.078, 10.199], [6.336, 9.881, 9.953], [3.244, 8.081, 3.339], [7.678, 7.355, 3.82]], "O": [[1.545, 1.805, 10.404], [0.93, 5.345, 2.234], [4.066, 10.255, 5.135], [5.787, 9.136, 6.981], [5.932, 1.901, 10.042], [1.13, 5.362, 7.44], [9.432, 9.213, 4.606], [4.609, 8.401, 1.026], [0.246, 3.365, 4.136], [1.453, 9.253, 9.337], [7.363, 5.275, 5.102], [6.545, 6.417, 7.383], [8.962, 6.945, 6.315], [8.441, 5.028, 1.926], [0.675, 6.54, 9.85], [3.417, 5.982, 1.516], [0.461, 10.047, 0.923], [7.712, 4.324, 9.997], [4.78, 5.769, 3.492], [7.249, 6.914, 0.515], [8.211, 4.049, 7.341], [8.584, 9.419, 2.109], [3.626, 2.478, 6.135], [10.192, 4.072, 9.118], [5.195, 0.752, 7.836], [1.989, 7.781, 0.925], [5.791, 1.832, 4.843], [3.558, 3.033, 1.113], [2.183, 7.837, 7.087], [9.878, 7.415, 1.312], [7.823, 8.587, 8.035], [7.906, 0.426, 7.989], [2.579, 10.497, 7.443], [10.288, 1.097, 2.727], [4.533, 8.082, 8.942], [5.179, 4.262, 5.82], [9.387, 8.899, 9.891], [10.106, 1.142, 5.343], [8.252, 2.189, 3.778], [3.102, 0.461, 2.605], [8.795, 6.215, 8.747], [9.963, 5.954, 4.104], [3.697, 5.74, 7.424], [5.737, 4.063, 8.204], [5.958, 1.145, 1.932], [4.219, 3.194, 3.398], [1.403, 9.847, 4.808]], "Si": [[8.6, 6.374, 4.861], [10.506, 10.111, 5.463], [8.108, 9.007, 3.704], [6.841, 0.778, 0.44], [2.598, 3.006, 10.253], [4.515, 1.287, 9.252], [2.273, 6.245, 6.71], [3.386, 7.651, 1.736], [9.844, 2.042, 4.001], [8.036, 7.071, 7.635], [4.76, 9.158, 10.133], [7.293, 5.332, 0.856], [9.622, 0.272, 1.511], [3.652, 6.789, 4.346], [6.604, 10.029, 8.149], [0.878, 5.133, 9.04], [8.736, 4.577, 8.735], [4.71, 2.966, 4.953], [1.57, 9.279, 7.684]]}}, "structure_relaxed_by_dft": {"cubic_cell_side_angstrom": 10.509, "positions_angstrom": {"Al": [[1.888, 0.122, 10.472], [6.84, 1.153, 3.646], [5.487, 9.202, 5.197], [6.679, 4.612, 6.729], [8.39, 8.178, 0.665], [1.795, 5.901, 0.734], [9.156, 9.751, 8.315], [4.396, 4.561, 2.056], [0.964, 4.925, 4.018], [5.972, 3.689, 9.878], [6.147, 6.39, 4.358], [9.8, 5.972, 2.266], [4.949, 7.354, 7.356], [4.145, 1.69, 2.152], [0.449, 8.267, 0.056], [2.811, 9.817, 3.856], [4.102, 3.88, 7.49], [3.817, 0.715, 6.539]], "N": [[6.767, 9.897, 4.119], [3.635, 2.692, 8.903], [5.815, 4.528, 0.977], [10.508, 9.593, 7.106], [2.325, 5.843, 5.01], [2.081, 4.569, 10.019], [8.426, 1.005, 0.59], [4.889, 7.369, 5.398], [3.76, 0.076, 10.173], [6.321, 9.863, 9.923], [3.234, 8.062, 3.339], [7.654, 7.32, 3.794]], "O": [[1.53, 1.807, 10.388], [0.952, 5.336, 2.231], [4.055, 10.228, 5.115], [5.774, 9.109, 6.966], [5.919, 1.901, 10.012], [1.098, 5.37, 7.419], [9.404, 9.174, 4.583], [4.625, 8.388, 1.037], [0.256, 3.352, 4.129], [1.45, 9.239, 9.318], [7.353, 5.248, 5.096], [6.53, 6.392, 7.367], [8.942, 6.932, 6.294], [8.453, 4.993, 1.902], [0.673, 6.541, 9.83], [3.42, 5.975, 1.504], [0.46, 10.019, 0.931], [7.693, 4.306, 9.965], [4.759, 5.744, 3.486], [7.242, 6.896, 0.506], [8.197, 4.012, 7.316], [8.553, 9.402, 2.094], [3.608, 2.478, 6.122], [10.178, 4.048, 9.113], [5.188, 0.755, 7.808], [1.998, 7.782, 0.921], [5.776, 1.831, 4.844], [3.548, 3.03, 1.106], [2.19, 7.829, 7.065], [9.865, 7.403, 1.324], [7.804, 8.565, 8.021], [7.89, 0.435, 7.952], [2.58, 10.48, 7.422], [10.27, 1.092, 2.729], [4.511, 8.051, 8.928], [5.162, 4.266, 5.8], [9.366, 8.88, 9.868], [10.041, 1.134, 5.335], [8.219, 2.197, 3.75], [3.08, 0.443, 2.577], [8.792, 6.185, 8.72], [9.949, 5.931, 4.094], [3.678, 5.722, 7.414], [5.72, 4.05, 8.183], [5.928, 1.144, 1.928], [4.195, 3.181, 3.387], [1.389, 9.825, 4.795]], "Si": [[8.583, 6.355, 4.842], [10.463, 10.079, 5.45], [8.074, 8.976, 3.688], [6.821, 0.781, 0.44], [2.582, 3.007, 10.224], [4.5, 1.284, 9.227], [2.259, 6.234, 6.695], [3.392, 7.641, 1.737], [9.81, 2.042, 3.994], [8.02, 7.049, 7.619], [4.748, 9.137, 10.109], [7.286, 5.31, 0.853], [9.594, 0.281, 1.509], [3.639, 6.769, 4.341], [6.587, 10.011, 8.127], [0.871, 5.132, 9.021], [8.724, 4.543, 8.71], [4.694, 2.966, 4.94], [1.568, 9.265, 7.665]]}}, "run_times": ["melt and quench on the learned potential PET-MAD-S 1.6 (with VASP's single points, to correct its pressure), 6 runs (96 to 99 atoms): 6,358 to 6,654 s each on 4 vCPUs (AMD EPYC).", "r²SCAN+rVV10 relaxation in VASP, 6 runs (96 to 99 atoms): 210 to 625 s each on 16 vCPUs (AMD EPYC, Intel Xeon).", "r²SCAN response to a field in VASP, 4 runs (96 to 99 atoms): 762 to 1,176 s each on 16 vCPUs (AMD EPYC).", "r²SCAN+rVV10 force constants in VASP, 4 runs (96 to 99 atoms): 325 to 838 s each on 16 vCPUs (AMD EPYC, Intel Xeon).", "r²SCAN+rVV10 elastic constants in VASP, 6 runs (96 to 99 atoms): 474 to 1,019 s each on 16 vCPUs (AMD EPYC, Intel Xeon).", "HSE06 levels in VASP, 4 runs (96 to 99 atoms): 83 to 252 s each on 16 vCPUs (AMD EPYC).", "r²SCAN optical spectrum in VASP, 4 runs (96 to 99 atoms): 350 to 772 s each on 16 vCPUs (AMD EPYC)."]}